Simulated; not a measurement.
{"formula": "MnCr3(PO4)6", "space_group": "P1", "property": "effective masses", "method": {"name": "r²SCAN+U without spin–orbit coupling or phonons, as the bare bands' conductivity masses, averaged over each edge's carriers at 300 K", "program": "The DFT code and BoltzTraP2 26.3.1"}, "notes": ["A carrier's mass is the harmonic mean over directions.", "The distance to the next band is the least at one k-point, among the states within 0.1 eV of the edge.", "A density-of-states mass is that of one band with both spins which would hold as many carriers.", "The moments are held in their order, which a real crystal may have lost at 300 K. Another order, even of nearly the same energy, can halve or double a heavy mass.", "These masses can depend strongly on the U, and with the same U two codes differed by a quarter in one of our tests. Real carriers in such a crystal may hop as small polarons, which are left out.", "Coordinates of k are in the reciprocal axes of the conventional cell.", "The remaining notes are on the crystal's structure and ground state.", "In our tests on oxides, the gap in r²SCAN with a U missed measured ones by 0.5 eV on average, and was about as often too wide as too narrow.", "r²SCAN+U can choose the wrong magnetic order, or give one to a crystal that really has none.", "With a U, an order of the d orbitals can distort a crystal far more than it really does."], "caution": "Some of these results are doubtful; see the notes after them.", "structure": {"cell": {"a": 8.146, "b": 8.161, "c": 8.529, "alpha": 118.24, "beta": 90.29, "gamma": 119.82}, "sites": [["Mn", "1a", 0, 0, 0], ["Cr", "1a", 0.2133, 0.4328, 0.6466], ["Cr", "1a", 0.4924, 0.9855, 0.4815], ["Cr", "1a", 0.7077, 0.4198, 0.1285], ["P", "1a", 0.105, 0.4874, 0.306], ["P", "1a", 0.3211, 0.2076, 0.8128], ["P", "1a", 0.3801, 0.2056, 0.3112], ["P", "1a", 0.6044, 0.9268, 0.8165], ["P", "1a", 0.82, 0.9284, 0.3096], ["P", "1a", 0.8859, 0.4938, 0.8172], ["O", "1a", 0.0919, 0.5456, 0.7903], ["O", "1a", 0.1298, 0.3134, 0.1479], ["O", "1a", 0.1634, 0.5175, 0.4926], ["O", "1a", 0.1742, 0.0368, 0.8545], ["O", "1a", 0.1802, 0.0166, 0.1541], ["O", "1a", 0.245, 0.3375, 0.7961], ["O", "1a", 0.2507, 0.7111, 0.3258], ["O", "1a", 0.3452, 0.076, 0.625], ["O", "1a", 0.3487, 0.3335, 0.4964], ["O", "1a", 0.4584, 0.7028, 0.7982], ["O", "1a", 0.4613, 0.0825, 0.3359], ["O", "1a", 0.5283, 0.3888, 0.9639], ["O", "1a", 0.5308, 0.3776, 0.2732], ["O", "1a", 0.5421, 0.8995, 0.6291], ["O", "1a", 0.5789, 0.1007, 0.9711], ["O", "1a", 0.6123, 0.8701, 0.3248], ["O", "1a", 0.7291, 0.2756, 0.6353], ["O", "1a", 0.8147, 0.9829, 0.8449], ["O", "1a", 0.8318, 0.9621, 0.1467], ["O", "1a", 0.8346, 0.7364, 0.2773], ["O", "1a", 0.8682, 0.6812, 0.8431], ["O", "1a", 0.8827, 0.4647, 0.9804], ["O", "1a", 0.8918, 0.4261, 0.2678], ["O", "1a", 0.9768, 0.1424, 0.4951]], "relaxed_in": "r²SCAN+U (U = 1.7 eV on Mn and 1 eV on Cr)", "starting_structure": "a calculated one from the Alexandria database"}, "values": {"electron_mass_mₑ": 5.3, "electron_masses_by_direction_mₑ": {"at 12° from [1−1−1]": 3.1, "at 8° from [01−1]": 8.0, "at 11° from [111]": 8.7}, "electron_density_of_states_mass_mₑ": 6.1, "effective_density_of_conduction_states_at_300_K_per_cm3": 3.8e+20, "conduction_bottom_at": "near k = (0.29, −0.24, 0.14)", "distance_to_the_next_conduction_band_of_its_spin_eV": 0.01, "distance_to_the_conduction_bottom_of_the_other_spin_eV": 1.85, "hole_mass_mₑ": 8.5, "hole_masses_by_direction_mₑ": {"at 23° from [01−1]": 4.9, "at 12° from the normal to the ab plane": 10, "at 5° from a": 19}, "hole_density_of_states_mass_mₑ": 5.5, "effective_density_of_valence_states_at_300_K_per_cm3": 3.3e+20, "valence_top_at": "near k = (0.21, 0.16, −0.59)", "distance_to_the_next_valence_band_of_its_spin_eV": 0.01, "distance_to_the_valence_top_of_the_other_spin_eV": 0.37}, "ground_state": {"method": "r²SCAN+U", "program": "dft", "energy_above_hull_meV_per_atom": 73, "magnetic_order": "ferromagnetic"}, "notes_on_the_results": {"notes": ["HSE06 puts the conduction bottom near k = (0.21, −0.61, 0.24), so the electrons' masses may differ from these.", "HSE06 puts the valence top near k = (0.21, −0.61, 0.24), so the holes' masses may differ from these.", "The gap of these bands, 0.16 eV, is well under HSE06's, 1.12, but HSE06 can overstate the gaps of such compounds, so either may be the nearer.", "The real crystal may be a metal, without these band edges.", "The remaining notes are on the crystal's structure and ground state.", "The crystal's relaxation began in space group R3 with 34 atoms in the primitive cell, and didn't keep that symmetry."], "on_the_method": {"known_error": "We have no test on magnets or on bands as narrow as its electrons' and holes', whose masses depend strongly on the functional and the U, and whose real carriers often hop as small polarons."}}, "run_times": {"this_property": ["r²SCAN+U single point with band energies, 6 runs (34 atoms, 120 k-points, spin-polarised): from 81 s (bands at 2 k-points) to 3.8 min (bands at 320 k-points) on 16 vCPUs (AMD EPYC), summing to 17 min.", "BoltzTraP2, band interpolation and Boltzmann transport (34 atoms, 13 bands, 581 irreducible k-points): 9 s on 4 vCPUs (AMD EPYC).", "Together these used 4.5 vCPU-hours."]}}